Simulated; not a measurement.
{"formula": "BaFe(PO4)F2", "space_group": "P2_1/c", "property": "orbital make-up of the electronic states", "method": {"name": "r²SCAN+U (U = 2.5 eV on Fe), with Löwdin's projections of the states", "program": "our DFT code", "known_error": "In our tests on eleven compounds of Cr to Ni, VASP's U, which acts on other orbitals than our DFT code's, gave the d states 1 to 9 points more of the valence edge, in one made the lowest empty state another band's, and moved the d states' centre up by up to 0.4 eV and the anion's p down by up to 0.6 in the five where those were compared, while another choice of orbitals often changes a share by 10 to 60% of itself."}, "notes": ["Our DFT code projects the states on free atoms' orbitals, made orthogonal by Löwdin's method, and our own script averages over energy, so counts and shares are approximate.", "A shell's centre is the mean energy of the middle 80% of its filled states, over all its element's atoms, and its marks are the means around their 10% and 90% points. Its count includes its share of the bonds, so a formally empty shell has one too.", "What a shell has below the lowest energy that is counted, as in the 2s bands of N, O and F, is left out, so its count can be short.", "Energies are from the valence-band top, and states are counted down to −12 eV, or −17 for Ba 5p. A shell may have gaps between its marks, so its centre is a mean and needn't be a level. Weight in a distant band can pull a mark far out, and the centre too.", "The U lowers the filled states of the shell that it acts on and raises the empty ones, so these figures depend on its size.", "The shares of the highest filled and the lowest empty state are means over any states that are degenerate with them. Those within 0.3 eV can differ, since a flatter band nearby can outweigh that state.", "The rest of the states lies in shells that aren't named, such as most elements' outer s, or in no orbital, as between the atoms. Most metals' empty p shells aren't projected on, so their neighbours' counts and shares take in part of that weight.", "The empty d shell of Ba is projected on for the shares, and not for the counts.", "The d shell of Ba is wide enough to take in part of the neighbours' states, so its weight in the filled states can be too high.", "These states are calculated without spin–orbit coupling, which would split Ba 5p.", "The remaining notes are on the crystal's structure and ground state.", "In our tests on oxides, the gap in r²SCAN with a U missed measured ones by 0.5 eV on average, and was about as often too wide as too narrow.", "r²SCAN+U can choose the wrong magnetic order, or give one to a crystal that really has none."], "structure": {"cell": {"a": 5.243, "b": 12.789, "c": 7.951, "beta": 117.95}, "sites": [["Ba", "4e", 0.1438, 0.2026, 0.687], ["Fe", "2a", 0, 0, 0], ["Fe", "2d", 0.5, 0, 0.5], ["P", "4e", 0.3714, 0.6129, 0.3051], ["O", "4e", 0.227, 0.5965, 0.4331], ["O", "4e", 0.2764, 0.7176, 0.204], ["O", "4e", 0.2947, 0.1155, 0.0602], ["O", "4e", 0.3033, 0.5225, 0.1607], ["F", "4e", 0.1759, 0.5543, 0.7653], ["F", "4e", 0.3381, 0.1389, 0.4482]], "relaxed_in": "r²SCAN+U (U = 2.5 eV on Fe)", "starting_structure": "a calculated one from the Materials Project"}, "values": {"filled_shells": {"Ba 5p": {"electrons_per_atom": 6.0, "centre_eV": -10.16, "lower_mark_eV": -10.3, "upper_mark_eV": -8.9}, "Fe 3d": {"electrons_per_atom": 5.6, "centre_eV": -6.07, "lower_mark_eV": -7.7, "upper_mark_eV": -2.3}, "P 3p": {"electrons_per_atom": 1.0, "centre_eV": -4.81, "lower_mark_eV": -6.6, "upper_mark_eV": -2.5}, "O 2p": {"electrons_per_atom": 5.1, "centre_eV": -2.6, "lower_mark_eV": -6.4, "upper_mark_eV": -0.5}, "F 2p": {"electrons_per_atom": 5.7, "centre_eV": -3.7, "lower_mark_eV": -6.1, "upper_mark_eV": -2.2}}, "shares_within_0.3_eV_of_the_valence_band_top_percent": {"O 2p": 91, "Fe 3d": 5, "F 2p": 1, "Ba 5d": 1, "the rest": 2}, "shares_within_0.3_eV_of_the_conduction_band_bottom_percent": {"Fe 3d": 91, "O 2p": 5, "F 2p": 3, "the rest": 1}, "shares_of_the_highest_filled_state_percent": {"O 2p": 88, "Fe 3d": 8, "F 2p": 2, "the rest": 2}, "shares_of_the_lowest_empty_state_percent": {"Fe 3d": 92, "O 2p": 4, "F 2p": 2, "the rest": 1}}, "ground_state": {"method": "r²SCAN+U", "program": "our DFT code", "energy_above_hull_meV_per_atom": 0, "magnetic_order": "antiferromagnetic"}, "notes_on_the_results": {"notes": ["The highest energy at which Ba 5p holds most of the states is −10.01 eV, and the next band begins 1.30 eV above that."]}, "run_times": {"this_property": ["Our DFT code, r²SCAN+U single point with density of states, 2 runs (72 atoms, 36 k-points, 240-point k-mesh for the density of states, spin-polarised): 19 to 20 min each on 16 vCPUs (AMD EPYC).", "Of these, the runs added for the analysis of the shells (methods run: r²SCAN+U) used 5.0 vCPU-hours.", "Of these, the runs added for the analysis of the band edges (methods run: r²SCAN+U) used 5.4 vCPU-hours.", "A calculation may also rest on runs that weren't added for it."]}}